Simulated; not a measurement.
{"formula": "Ba2GeS5", "space_group": "Cm", "property": "spin–orbit splittings at the band edges", "method": {"name": "r²SCAN with spin–orbit coupling", "program": "dft", "known_error": "In our tests on 11 semiconductors with no atom heavier than tellurium, r²SCAN's split-off energies were typically 5% under the measured ones (in Carrier and Wei, arXiv:cond-mat/0403409), while its gaps are usually too narrow, and its spin splittings have had only one test against measurement (Sakano et al., arXiv:1205.3005)."}, "notes": ["The bands, and so the gap, were made self-consistent with spin–orbit coupling, with no atom moved.", "Coordinates of k are in the reciprocal axes of the conventional cell.", "The remaining notes are on the crystal's structure and ground state.", "The gap in r²SCAN+rVV10 is typically 20 to 30% too narrow, by our tests."], "structure": {"cell": {"a": 8.3, "b": 10.153, "c": 6.485, "beta": 127.5}, "sites": [["Ba", "4b", 0, 0.2395, 0], ["Ge", "2a", 0.4899, 0, 0.365], ["S", "2a", 0.2433, 0, 0.9458], ["S", "2a", 0.751, 0, 0.079], ["S", "2a", 0.7989, 0, 0.4328], ["S", "4b", 0.4846, 0.1945, 0.5062]], "relaxed_in": "r²SCAN+rVV10", "starting_structure": "a calculated one from the Alexandria database"}, "values": {"r²SCAN_gap_without_the_coupling_eV": 1.82, "r²SCAN_gap_with_the_coupling_eV": 1.81, "valence_top_at": "near k = (0.06, 0, −0.33)", "conduction_bottom_at": "near k = (0.36, 0, −0.56)", "valence_spin_splitting_meV": 11, "conduction_spin_splitting_meV": 4}, "ground_state": {"method": "r²SCAN+rVV10", "program": "dft", "energy_above_hull_meV_per_atom": 88, "magnetic_order": "none"}, "notes_on_the_results": {"notes": ["Without the coupling, neither edge is a threefold level that lies clear of the other bands, so no split-off energy is given.", "Spins at the valence edge: the band's two branches lie 11 meV apart, with their spins along [0 1 0]. The edge is a valley away from the k-points at which time reversal makes them meet, so it has no linear coefficient.", "Spins at the conduction edge: the band's two branches lie 4.5 meV apart. The edge is a valley away from the k-points at which time reversal makes them meet, so it has no linear coefficient."]}, "run_times": {"this_property": ["r²SCAN single point, 2 runs (8 atoms): 11 s (48 k-points) and 20 s (192 k-points) on 4 vCPUs (AMD EPYC).", "r²SCAN single point with band energies, 3 runs (8 atoms, 48 k-points): from 14 s (bands at 34 k-points) to 26 s (bands at 91 k-points) on 4 vCPUs (AMD EPYC), summing to 54 s.", "r²SCAN+SOC single point with band energies (8 atoms, 48 k-points, with a search for the band edges over many further k-points): 30 s on 16 vCPUs (AMD EPYC).", "Together these used 14 vCPU-minutes."]}}